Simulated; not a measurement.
{"formula": "Ti(SeO3)2", "space_group": "P2_1/c", "property": "phonon spectrum", "method": {"name": "harmonic phonons by finite displacements in r²SCAN", "program": "The DFT code for the forces and phonopy 4.13 for the interpolation, with our own scripts for the force constants and sums", "known_error": "In our tests of r²SCAN on insulators without moments, the highest optical frequency at Γ, without any longitudinal shift, was typically 1.3% from the measured one (91 crystals) and the entropy at 298 K 1.2% (62), with nine in ten within about 6 and 4%, but one soft polar mode was 30% too low."}, "notes": ["The force constants are from frozen waves at 8 distinct wavevectors, on a superlattice that is at least 9 Å across.", "The LO–TO splitting is from Born charges and ε∞ found by perturbation theory with r²SCAN.", "The sums over the modes are given whether or not the crystal survives to each temperature, and leave out anharmonicity and thermal expansion.", "An instability between the calculated wavevectors could be missed, as could a weak one to a uniform strain.", "The Debye temperature is that of a Debye spectrum with the same mean frequency, and can lie far from the usual one, which rests on the sound waves.", "The dispersion's lines are in the reciprocal axes of the conventional cell, and run from Γ up to the wave that doubles the primitive cell. A point with * is interpolated, which is least sure for the lowest branches, and can make a real mode imaginary. At ζ = 0 the longitudinal modes have their shift for that direction. On a superlattice under 10 Å across, a low mode with * can be off by half or more, as one was in our test of HfVGe. Here the interpolation may well make the lowest modes too soft.", "Wavevectors q are in the reciprocal axes of the conventional cell.", "The remaining notes are on the crystal's structure and ground state.", "The gap in r²SCAN is typically 20 to 30% too narrow, by our tests."], "caution": "Some of these results are doubtful; see the notes after them.", "values": {"has_imaginary_modes": false, "highest_frequency_cm-1": 922, "optical_frequencies_at_gamma_cm-1": [32, 50, 63, 89, 96, 103, 116, 132, 156, 166, 174, 176, 183, 190, 217, 229, 241, 261, 262, 267, 280, 285, 304, 314, 327, 334, 337, 354, 359, 367, 386, 402, 403, 413, 414, 482, 511, 513, 526, 627, 646, 667, 676, 677, 688, 696, 858, 864, 871, 896, 916], "frequencies_at_zone_boundary_cm-1": {"q = (0, 1/2, 0)": [27, 27, 58, 58, 77, 77, 86, 86, 117, 117, 141, 141, 158, 158, 184, 184, 200, 200, 248, 248, 255, 255, 286, 286, 297, 297, 330, 330, 343, 343, 360, 360, 379, 379, 410, 410, 427, 427, 506, 506, 523, 523, 656, 656, 678, 678, 689, 689, 844, 844, 881, 881, 908, 908], "q = (0, 1/2, 1/2)": [47, 47, 58, 58, 67, 67, 91, 91, 105, 105, 155, 155, 156, 156, 191, 191, 199, 199, 222, 222, 262, 262, 271, 271, 283, 283, 330, 330, 358, 358, 362, 362, 369, 369, 407, 407, 418, 418, 493, 493, 533, 533, 638, 638, 675, 675, 690, 690, 811, 811, 885, 885, 911, 911], "q = (0, 0, 1/2)": [50, 50, 59, 59, 76, 76, 95, 95, 132, 132, 147, 147, 152, 152, 174, 174, 192, 192, 232, 232, 268, 268, 277, 277, 288, 288, 331, 331, 346, 346, 362, 362, 390, 390, 414, 414, 439, 439, 504, 504, 524, 524, 642, 642, 676, 676, 686, 686, 808, 808, 876, 876, 913, 913], "q = (1/2, 0, 0)": [54, 55, 62, 73, 91, 108, 111, 111, 115, 115, 145, 149, 152, 164, 167, 195, 215, 216, 216, 236, 243, 246, 250, 271, 300, 321, 323, 332, 351, 352, 357, 363, 371, 378, 387, 397, 398, 404, 500, 504, 515, 535, 631, 662, 665, 671, 685, 686, 835, 845, 868, 885, 895, 919], "q = (1/2, 1/2, 0)": [55, 55, 67, 67, 95, 95, 108, 108, 123, 123, 152, 152, 167, 167, 185, 185, 212, 212, 217, 217, 254, 254, 259, 259, 291, 291, 316, 316, 357, 357, 364, 364, 380, 380, 397, 397, 415, 415, 512, 512, 519, 519, 642, 642, 666, 666, 685, 685, 842, 842, 861, 861, 916, 916], "q = (1/2, 1/2, 1/2)": [63, 63, 70, 70, 80, 80, 100, 100, 131, 131, 160, 160, 162, 162, 171, 171, 216, 216, 221, 221, 244, 244, 258, 258, 316, 316, 319, 319, 343, 343, 360, 360, 387, 387, 395, 395, 417, 417, 501, 501, 526, 526, 643, 643, 678, 678, 680, 680, 834, 834, 868, 868, 917, 917], "q = (1/2, 0, 1/2)": [65, 65, 69, 69, 83, 83, 107, 107, 149, 149, 151, 151, 162, 162, 175, 175, 211, 211, 232, 232, 242, 242, 258, 258, 296, 296, 321, 321, 351, 351, 373, 373, 388, 388, 395, 395, 422, 422, 500, 500, 521, 521, 636, 636, 670, 670, 691, 691, 836, 836, 869, 869, 915, 915]}, "dispersion_cm-1": {"(ζ, 0, 0)": {"ζ = 0": [0, 0, 0, 32, 50, 63, 90, 96, 103, 116, 132, 156, 167, 174, 176, 190, 203, 217, 240, 241, 261, 262, 280, 285, 304, 314, 316, 334, 337, 339, 354, 367, 386, 393, 402, 403, 414, 472, 482, 511, 513, 544, 627, 667, 676, 677, 682, 688, 834, 858, 871, 891, 896, 916], "ζ = 1/4*": [47, 54, 60, 71, 81, 93, 100, 101, 118, 135, 137, 152, 153, 162, 164, 186, 207, 218, 234, 241, 249, 257, 265, 275, 292, 316, 328, 330, 338, 343, 356, 358, 384, 385, 396, 401, 417, 428, 503, 506, 523, 525, 629, 669, 670, 674, 681, 683, 836, 846, 871, 890, 897, 917], "ζ = 1/2": [54, 55, 62, 73, 91, 108, 111, 111, 115, 115, 145, 149, 152, 164, 167, 195, 215, 216, 216, 236, 243, 246, 250, 271, 300, 321, 323, 332, 351, 352, 357, 363, 371, 378, 387, 397, 398, 404, 500, 504, 515, 535, 631, 662, 665, 671, 685, 686, 835, 845, 868, 885, 895, 919]}, "(0, ζ, 0)": {"ζ = 0": [0, 0, 0, 38, 50, 63, 89, 100, 103, 116, 133, 156, 166, 174, 176, 183, 190, 217, 229, 251, 261, 267, 271, 285, 304, 314, 323, 327, 334, 337, 359, 366, 386, 390, 402, 403, 413, 453, 482, 511, 526, 530, 646, 667, 675, 677, 688, 696, 834, 864, 871, 887, 896, 916], "ζ = 1/4*": [15, 34, 40, 47, 60, 68, 86, 96, 103, 124, 136, 151, 156, 171, 178, 187, 190, 212, 235, 249, 256, 267, 276, 288, 301, 302, 330, 332, 333, 337, 363, 364, 382, 384, 404, 408, 419, 441, 493, 509, 525, 527, 649, 663, 677, 678, 687, 694, 837, 855, 876, 885, 900, 914], "ζ = 1/2": [27, 27, 58, 58, 77, 77, 86, 86, 117, 117, 141, 141, 158, 158, 184, 184, 200, 200, 248, 248, 255, 255, 286, 286, 297, 297, 330, 330, 343, 343, 360, 360, 379, 379, 410, 410, 427, 427, 506, 506, 523, 523, 656, 656, 678, 678, 689, 689, 844, 844, 881, 881, 908, 908]}, "(0, 0, ζ)": {"ζ = 0": [0, 0, 0, 32, 50, 63, 96, 103, 109, 116, 132, 156, 173, 174, 176, 185, 190, 217, 230, 241, 261, 262, 269, 280, 285, 304, 314, 334, 337, 346, 354, 367, 386, 402, 403, 412, 414, 478, 482, 511, 513, 540, 627, 667, 676, 677, 686, 688, 773, 858, 871, 885, 896, 916], "ζ = 1/4*": [27, 40, 42, 48, 62, 72, 93, 97, 120, 121, 136, 152, 165, 168, 170, 186, 191, 202, 231, 234, 264, 268, 269, 283, 289, 295, 328, 328, 332, 354, 359, 363, 385, 400, 411, 411, 419, 462, 494, 506, 518, 535, 630, 659, 675, 681, 681, 689, 784, 839, 872, 882, 904, 916], "ζ = 1/2": [50, 50, 59, 59, 76, 76, 95, 95, 132, 132, 147, 147, 152, 152, 174, 174, 192, 192, 232, 232, 268, 268, 277, 277, 288, 288, 331, 331, 346, 346, 362, 362, 390, 390, 414, 414, 439, 439, 504, 504, 524, 524, 642, 642, 676, 676, 686, 686, 808, 808, 876, 876, 913, 913]}}, "density_of_states": {"bin_width_cm-1": 50, "percent_of_modes": [3, 10, 8, 9, 8, 8, 8, 10, 6, 1, 6, 0, 3, 8, 0, 0, 3, 4, 4]}, "mean_frequency_cm-1": 372, "mean_frequency_by_element_cm-1": {"Ti": 299, "Se": 253, "O": 424}, "debye_temperature_of_the_mean_frequency_K": 714, "widest_gap_cm-1": 68, "branch_groups": [{"branches": 42, "range_cm-1": [0, 571], "kinetic_energy_percent": {"O": 61, "Se": 25, "Ti": 14}}, {"branches": 6, "range_cm-1": [627, 700], "kinetic_energy_percent": {"O": 81, "Se": 17}}, {"branches": 6, "range_cm-1": [768, 922], "kinetic_energy_percent": {"O": 91}}], "zero_point_energy_meV_per_atom": 69.2, "vibrational_free_energy_meV_per_atom": {"50 K": 69, "100 K": 67, "200 K": 56, "298 K": 38, "600 K": -53, "1000 K": -229}, "vibrational_entropy_J_per_K_mol_atoms": {"50 K": 2.2, "100 K": 6.3, "200 K": 14.4, "298 K": 21.1, "600 K": 35.8, "1000 K": 47.9}, "isochoric_heat_capacity_J_per_K_mol_atoms": {"50 K": 3.8, "100 K": 8.4, "200 K": 15.0, "298 K": 18.7, "600 K": 22.8, "1000 K": 24.1}, "isochoric_specific_heat_at_298_K_J_per_g_K": 0.556, "mean_on_site_force_constant_N_per_m": {"Ti": 318, "Se": 525, "O": 232}, "rms_displacement_along_one_axis_at_298_K_Å": null, "rms_displacement_along_one_axis_at_0_K_Å": null, "rms_displacement_by_axis_at_298_K_Å": null}, "structure": {"cell": {"a": 4.772, "b": 8.333, "c": 6.846, "beta": 110.92}, "sites": [["Ti", "2a", 0, 0, 0], ["Se", "4e", 0.3655, 0.1419, 0.6786], ["O", "4e", 0.1003, 0.053, 0.7526], ["O", "4e", 0.26, 0.1615, 0.1715], ["O", "4e", 0.3342, 0.6538, 0.5931]], "relaxed_in": "r²SCAN", "starting_structure": "a measured one from the Crystallography Open Database"}, "ground_state": {"method": "r²SCAN", "program": "dft", "energy_above_hull_meV_per_atom": 0, "magnetic_order": "none"}, "notes_on_the_results": {"notes": ["No mode is imaginary at the wavevectors that were calculated. Between them the interpolation dips to 18i cm⁻¹ in a few modes, which is probably its own error. Calculated directly at q = (1/5, 0, −2/5), where it gave 18i, the lowest mode is 45 cm⁻¹.", "The optical frequencies at Γ are without the shift of the longitudinal modes, which takes none above the highest.", "The zone's boundary is listed only where a wave doubles the cell. The softest mode there has 44% of its kinetic energy on O, 39% on Se and 17% on Ti. O moves furthest.", "The displacements are unsettled and may be far off, and the sums at 50 to 200 K are less sure than the rest, since they rest on the longest waves, which the interpolation makes too soft."]}, "run_times": {"this_property": ["r²SCAN single point, 2 runs (18 atoms): 25 s (90 k-points) and 32 s (96 k-points) on 4 vCPUs (AMD EPYC).", "r²SCAN single point, 145 runs: from 10 s (18 atoms, 96 k-points) to 83 s (90 atoms, 18 k-points) on 16 vCPUs (AMD EPYC), summing to 74 min.", "r²SCAN DFPT permittivity and Born charges with their ground state (18 atoms, 60 k-points, further k-points of its own for the field's response): 15 s on 16 vCPUs (AMD EPYC).", "phonopy, phonon spectrum and thermal properties from given force constants (18 atoms): 19 s on 4 vCPUs (Intel Xeon).", "phonopy, phonon density of states from given force constants (18 atoms): 6 s on 4 vCPUs (Intel Xeon).", "phonopy, phonon dispersion from given force constants (18 atoms): 2 s on 4 vCPUs (Intel Xeon).", "Together these used 20 vCPU-hours."]}}